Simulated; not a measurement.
{"formula": "K2IrF6", "space_group": "P-3m1", "property": "Bader charges", "method": {"name": "r²SCAN, with Bader's analysis of the density", "program": "our DFT code", "known_error": "In our tests on over 100 crystals, our DFT code's and VASP's mean charges of an element differed by 0.01 e in the median, and by about 0.3 e at most, in perchlorates, where our DFT code's match a calculation with all the electrons."}, "notes": ["A Bader charge is not an oxidation state: in a salt it's usually smaller, and in an alloy it also counts how the atoms share the space.", "Our own script averages the atoms' charges, and gives any maximum of the density on a bond between two like atoms of a non-metal or metalloid to those atoms.", "The values leave out spin–orbit coupling.", "The remaining notes are on the crystal's structure and ground state.", "With spin–orbit coupling a gap in r²SCAN is usually too narrow, so it needn't be nearer the real one than the gap without.", "The magnetic orders were compared without spin–orbit coupling, which is strong on Ir, and can change which is lowest.", "r²SCAN can choose the wrong magnetic order, or give one to a crystal that really has none."], "caution": "The crystal's structure or ground state is in some doubt; see the notes after the results.", "structure": {"cell": {"a": 5.766, "c": 4.583}, "sites": [["K", "2d", "1/3", "2/3", 0.2863], ["Ir", "1a", 0, 0, 0], ["F", "6i", 0.1637, 0.8363, 0.7693]], "relaxed_in": "r²SCAN", "starting_structure": "a measured one from the Crystallography Open Database"}, "values": {"mean_charges_e": {"K": 0.92, "Ir": 2.13, "F": -0.66}, "mean_basin_volumes_Å3": {"K": 18.3, "Ir": 12.0, "F": 13.9}}, "ground_state": {"method": "r²SCAN", "program": "our DFT code", "energy_above_hull_meV_per_atom": 0, "magnetic_order": "antiferromagnetic"}, "notes_on_the_results": {"notes": ["The remaining notes are on the crystal's structure and ground state.", "Learned potentials relaxed some other structures of this formula and put them higher, and DFT didn't calculate them, so one may still be lower.", "Without a U, the gap in r²SCAN of a compound with moments on an open d shell can be several times too narrow.", "Spin–orbit coupling takes the ground state's largest spin moment from 0.52 to 0.26 μB."]}, "run_times": {"this_property": ["Our DFT code, r²SCAN single point with Bader charges (18 atoms, 192 k-points, spin-polarised): 24 s on 16 vCPUs (AMD EPYC)."]}}